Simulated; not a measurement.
{"formula": "CoPtP", "space_group": "P4/nmm", "property": "plasma frequency and Fermi velocity", "method": {"name": "r²SCAN", "program": "The DFT code and BoltzTraP2 26.3.1", "known_error": "In our tests on 28 metals, its plasma frequencies missed the measured ones by 13% in the median and were mostly too high, most of all in the magnets Fe and FeSn, at 1.7 and 2.6 times the measured."}, "notes": ["BoltzTraP2 interpolated the bands from 600 irreducible k-points. The sums over the Fermi surface are at 300 K, without spin–orbit coupling. The plasma frequency is Drude's, unscreened. All electrons are taken to have one mean free path λ, which isn't calculated. Correlations that make electrons heavier are left out.", "The remaining notes are on the crystal's structure and ground state.", "r²SCAN puts the magnetic metals Cr, Fe and Co too low in energy beside many of their compounds, so one that has been made can seem unstable, most of all where that element is among its competing phases."], "values": {"plasma_frequency_eV": 2.64, "rms_fermi_velocity_1e5_m_per_s": 3.63, "resistivity_times_mean_free_path_1e-16_ohm_m2": 30.5, "lowest_plasma_frequency_eV": 2.57, "highest_plasma_frequency_eV": 2.76, "resistivity_times_mean_free_path_along_best_axis_1e-16_ohm_m2": 30.0, "resistivity_times_mean_free_path_along_worst_axis_1e-16_ohm_m2": 30.7}, "structure": {"origin_choice": 2, "cell": {"a": 3.622, "c": 5.734}, "sites": [["Co", "2a", 0.75, 0.25, 0], ["Pt", "2c", 0.25, 0.25, 0.3867], ["P", "2c", 0.25, 0.25, 0.7826]], "relaxed_in": "r²SCAN", "starting_structure": "a calculated one from the Alexandria database"}, "ground_state": {"method": "r²SCAN", "program": "dft", "energy_above_hull_meV_per_atom": 50, "magnetic_order": "none"}, "notes_on_the_results": {"notes": ["The plasma frequency is 2.57 eV in the ab plane and 2.76 along c, with a root mean square of 2.64. On their own k-mesh, these sums have 0.25 states per eV and atom at the Fermi level.", "The resistivity times λ is 30.7 × 10⁻¹⁶ Ω m² in the ab plane and 30.0 along c, with a harmonic mean of 30.5."]}, "run_times": {"this_property": ["r²SCAN single point with band energies, 4 runs (6 atoms, 576 k-points): from 12 s (bands at 105 k-points) to 20 s (bands at 320 k-points) on 4 vCPUs (AMD EPYC), summing to 60 s.", "r²SCAN single point with band energies (6 atoms, 576 k-points, bands at 600 k-points): 7 s on 16 vCPUs (AMD EPYC).", "BoltzTraP2, band interpolation and Boltzmann transport, 3 runs (6 atoms, 4 bands): from 5 s (250 irreducible k-points) to 6 s (600 irreducible k-points) on 4 vCPUs (AMD EPYC), summing to 17 s.", "Together these used 7.0 vCPU-minutes."]}}